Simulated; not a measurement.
{"formula": "MgCoO2", "space_group": "P2_1/m", "property": "infrared spectrum", "method": {"name": "r²SCAN+U (U = 2.3 eV on Co), from the harmonic vibrations at Γ and the Born charges, with those charges from Berry phases, and with the electronic permittivity in HSE06", "program": "dft", "known_error": "In our tests of r²SCAN on 200 measured infrared and Raman lines of 41 crystals, half of the frequencies were within 1.6% and nine in ten within 7%, soft ones worst, but no intensity was compared with a measurement; none of those tests was on a magnet."}, "notes": ["In our tests HSE06's electronic permittivity was 5% below the measured one in MnO, and 7 to 25% below PBEsol+U's in four oxides.", "By symmetry, the optical modes are 16Ag + 8Bg, seen in Raman spectra alone; and 7Au + 14Bu, seen in infrared spectra alone.", "Only a few kinds of bond are examined in naming a mode's motion, so it may also stretch others.", "The lines are at their harmonic, transverse frequencies. Stability away from Γ wasn't calculated. Intensities are areas, averaged over directions and for a mole of the formula as it's written. A relative one has the largest as 100, and is null where symmetry forbids the line. Brackets give the direction of the field that is absorbed. Only the main shares of the kinetic energy are given.", "The remaining notes are on the crystal's structure and ground state.", "In our tests on oxides, the gap in r²SCAN with a U missed measured ones by 0.5 eV on average, and was about as often too wide as too narrow.", "r²SCAN+U can choose the wrong magnetic order, or give one to a crystal that really has none."], "caution": "Some of these results are doubtful; see the notes after them.", "values": {"infrared_active_lines": 21, "strongest_line_cm-1": 393, "its_intensity_km_per_mol": 548, "total_intensity_km_per_mol": 2392, "highest_polar_longitudinal_frequency_cm-1": 671, "lines": [{"frequency_cm-1": 163, "symmetry": "Bg", "relative_intensity": null, "raman_active": true, "kinetic_energy": "Co 85%"}, {"frequency_cm-1": 169, "symmetry": "Au (∥ b)", "relative_intensity": 0, "raman_active": false, "kinetic_energy": "Co 87%"}, {"frequency_cm-1": 171, "symmetry": "Ag", "relative_intensity": null, "raman_active": true, "kinetic_energy": "Co 91%"}, {"frequency_cm-1": 174, "symmetry": "Bg", "relative_intensity": null, "raman_active": true, "kinetic_energy": "Co 91%"}, {"frequency_cm-1": 180, "symmetry": "Bu (⊥ b)", "relative_intensity": 0, "raman_active": false, "kinetic_energy": "Co 87%"}, {"frequency_cm-1": 190, "symmetry": "Ag", "relative_intensity": null, "raman_active": true, "kinetic_energy": "Co 84%"}, {"frequency_cm-1": 197, "symmetry": "Au (∥ b)", "relative_intensity": 0, "raman_active": false, "kinetic_energy": "Mg 43%, Co 34%, O 23%"}, {"frequency_cm-1": 206, "symmetry": "Bu (⊥ b)", "relative_intensity": 0, "raman_active": false, "kinetic_energy": "Co 57%, Mg 30%"}, {"frequency_cm-1": 207, "symmetry": "Ag", "relative_intensity": null, "raman_active": true, "kinetic_energy": "Co 78%"}, {"frequency_cm-1": 238, "symmetry": "Bu (⊥ b)", "relative_intensity": 0, "raman_active": false, "kinetic_energy": "Co 47%, Mg 36%, O 17%"}, {"frequency_cm-1": 240, "symmetry": "Ag", "relative_intensity": null, "raman_active": true, "kinetic_energy": "Co 57%, Mg 33%"}, {"frequency_cm-1": 242, "symmetry": "Au (∥ b)", "relative_intensity": 0, "raman_active": false, "kinetic_energy": "Mg 73%, O 20%"}, {"frequency_cm-1": 244, "symmetry": "Bg", "relative_intensity": null, "raman_active": true, "kinetic_energy": "Mg 77%, O 18%"}, {"frequency_cm-1": 256, "symmetry": "Bg", "relative_intensity": null, "raman_active": true, "kinetic_energy": "Mg 69%, O 25%"}, {"frequency_cm-1": 279, "symmetry": "Ag", "relative_intensity": null, "raman_active": true, "kinetic_energy": "Co 41%, Mg 40%, O 19%"}, {"frequency_cm-1": 299, "symmetry": "Bu (⊥ b)", "relative_intensity": 21, "raman_active": false, "kinetic_energy": "Co 51%, O 30%, Mg 19%", "motion": "stretches Co–O"}, {"frequency_cm-1": 326, "symmetry": "Bu (⊥ b)", "relative_intensity": 24, "raman_active": false, "kinetic_energy": "O 54%, Co 24%, Mg 23%", "motion": "stretches Co–O"}, {"frequency_cm-1": 326, "symmetry": "Ag", "relative_intensity": null, "raman_active": true, "kinetic_energy": "O 41%, Mg 39%, Co 20%"}, {"frequency_cm-1": 329, "symmetry": "Bg", "relative_intensity": null, "raman_active": true, "kinetic_energy": "O 88%", "motion": "stretches Co–O"}, {"frequency_cm-1": 331, "symmetry": "Au (∥ b)", "relative_intensity": 5, "raman_active": false, "kinetic_energy": "O 92%", "motion": "stretches Co–O"}, {"frequency_cm-1": 342, "symmetry": "Ag", "relative_intensity": null, "raman_active": true, "kinetic_energy": "O 72%, Mg 22%", "motion": "stretches Co–O"}, {"frequency_cm-1": 359, "symmetry": "Bu (⊥ b)", "relative_intensity": 0, "raman_active": false, "kinetic_energy": "O 80%, Mg 15%", "motion": "stretches Co–O and Mg–O"}, {"frequency_cm-1": 362, "symmetry": "Bu (⊥ b)", "relative_intensity": 3, "raman_active": false, "kinetic_energy": "O 63%, Mg 30%", "motion": "stretches Co–O"}, {"frequency_cm-1": 368, "symmetry": "Au (∥ b)", "relative_intensity": 23, "raman_active": false, "kinetic_energy": "O 82%", "motion": "stretches Co–O and Mg–O"}, {"frequency_cm-1": 373, "symmetry": "Au (∥ b)", "relative_intensity": 13, "raman_active": false, "kinetic_energy": "O 83%", "motion": "stretches Co–O and Mg–O"}, {"frequency_cm-1": 374, "symmetry": "Bg", "relative_intensity": null, "raman_active": true, "kinetic_energy": "O 88%", "motion": "stretches Mg–O and Co–O"}, {"frequency_cm-1": 374, "symmetry": "Bu (⊥ b)", "relative_intensity": 100, "raman_active": false, "kinetic_energy": "Mg 52%, O 48%", "motion": "stretches Mg–O"}, {"frequency_cm-1": 377, "symmetry": "Ag", "relative_intensity": null, "raman_active": true, "kinetic_energy": "O 62%, Mg 35%"}, {"frequency_cm-1": 379, "symmetry": "Bg", "relative_intensity": null, "raman_active": true, "kinetic_energy": "O 77%, Mg 19%", "motion": "stretches Mg–O and Co–O"}, {"frequency_cm-1": 388, "symmetry": "Ag", "relative_intensity": null, "raman_active": true, "kinetic_energy": "Mg 72%, O 25%", "motion": "stretches Mg–O"}, {"frequency_cm-1": 389, "symmetry": "Bu (⊥ b)", "relative_intensity": 87, "raman_active": false, "kinetic_energy": "O 54%, Mg 41%", "motion": "stretches Mg–O"}, {"frequency_cm-1": 393, "symmetry": "Au (∥ b)", "relative_intensity": 100, "raman_active": false, "kinetic_energy": "O 64%, Mg 34%", "motion": "stretches Mg–O"}, {"frequency_cm-1": 404, "symmetry": "Ag", "relative_intensity": null, "raman_active": true, "kinetic_energy": "Mg 64%, O 35%"}, {"frequency_cm-1": 404, "symmetry": "Bu (⊥ b)", "relative_intensity": 52, "raman_active": false, "kinetic_energy": "Mg 52%, O 46%", "motion": "stretches Mg–O"}, {"frequency_cm-1": 429, "symmetry": "Ag", "relative_intensity": null, "raman_active": true, "kinetic_energy": "O 86%", "motion": "stretches Mg–O"}, {"frequency_cm-1": 434, "symmetry": "Bu (⊥ b)", "relative_intensity": 0, "raman_active": false, "kinetic_energy": "O 84%", "motion": "stretches Mg–O and Co–O"}, {"frequency_cm-1": 434, "symmetry": "Bg", "relative_intensity": null, "raman_active": true, "kinetic_energy": "O 84%", "motion": "stretches Mg–O"}, {"frequency_cm-1": 434, "symmetry": "Ag", "relative_intensity": null, "raman_active": true, "kinetic_energy": "O 85%", "motion": "stretches Mg–O and Co–O"}, {"frequency_cm-1": 506, "symmetry": "Ag", "relative_intensity": null, "raman_active": true, "kinetic_energy": "O 98%", "motion": "stretches Co–O and Mg–O"}, {"frequency_cm-1": 539, "symmetry": "Bu (⊥ b)", "relative_intensity": 0, "raman_active": false, "kinetic_energy": "O 93%", "motion": "stretches Co–O"}, {"frequency_cm-1": 541, "symmetry": "Ag", "relative_intensity": null, "raman_active": true, "kinetic_energy": "O 91%", "motion": "stretches Co–O and Mg–O"}, {"frequency_cm-1": 573, "symmetry": "Bu (⊥ b)", "relative_intensity": 5, "raman_active": false, "kinetic_energy": "O 84%", "motion": "stretches Co–O and Mg–O"}, {"frequency_cm-1": 574, "symmetry": "Ag", "relative_intensity": null, "raman_active": true, "kinetic_energy": "O 81%", "motion": "stretches Co–O and Mg–O"}, {"frequency_cm-1": 583, "symmetry": "Bu (⊥ b)", "relative_intensity": 0, "raman_active": false, "kinetic_energy": "O 75%, Mg 22%", "motion": "stretches Mg–O and Co–O"}, {"frequency_cm-1": 596, "symmetry": "Ag", "relative_intensity": null, "raman_active": true, "kinetic_energy": "O 74%, Mg 23%", "motion": "stretches Mg–O and Co–O"}]}, "structure": {"cell": {"a": 7.312, "b": 2.997, "c": 7.345, "beta": 109.43}, "sites": [["Mg", "2e", 0.0616, 0.25, 0.1891], ["Mg", "2e", 0.8117, 0.25, 0.4344], ["Co", "2e", 0.3124, 0.25, 0.94], ["Co", "2e", 0.5637, 0.25, 0.6857], ["O", "2e", 0.0603, 0.25, 0.685], ["O", "2e", 0.3072, 0.25, 0.439], ["O", "2e", 0.5646, 0.25, 0.1895], ["O", "2e", 0.8178, 0.25, 0.936]], "relaxed_in": "r²SCAN+U (U = 2.3 eV on Co)", "starting_structure": "a calculated one from the Materials Project"}, "ground_state": {"method": "r²SCAN+U", "program": "dft", "energy_above_hull_meV_per_atom": 4, "magnetic_order": "antiferromagnetic"}, "notes_on_the_results": {"notes": ["The second strongest line, at 374 cm⁻¹, is 100% as strong as the strongest, so a small error could make them change places.", "The Born charges, as means over directions and each element's atoms, are 2.14 for Mg, 2.05 for Co and −2.10 for O."]}, "run_times": {"this_property": ["r²SCAN+U finite-difference Γ-point phonons with their ground state (32 atoms, 60 k-points, spin-polarised): 18 min on 16 vCPUs (Intel Xeon).", "r²SCAN+U single point with Berry-phase polarisation, 33 runs (32 atoms, 80 k-points, spin-polarised): 25 s to 3.5 min each on 16 vCPUs, summing to 37 min.", "HSE06 single point (32 atoms, 16 k-points, spin-polarised): 7.9 min on 16 vCPUs (Intel Xeon).", "HSE06 DFPT permittivity and Born charges with their ground state (32 atoms, 16 k-points, further k-points of its own for the field's response, spin-polarised): 16 min on 32 vCPUs (Intel Xeon).", "Together these used 25 vCPU-hours."]}}